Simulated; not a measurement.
{"formula": "BaMg2Sb2", "space_group": "P-3m1", "property": "point defect", "of": {"defect": "Sb vacancy"}, "method": {"name": "DD-RSH-CAM supercell at one k-point, with the atoms held where r²SCAN+rVV10 left them after a search in PBEsol, and corrected for its size", "program": "Our DFT code for the hybrid's energies, with VASP 6.6.1 for the search and the defect's orbitals, our DFT code for the band gap and the permittivities, and pydefect 0.10.1 for the correction", "known_error": "Seven anion vacancies' levels were 0.2 eV from measured ones on average. Those checks against measurement, and any on this hybrid's levels in the notes, took its energies from VASP, and weren't repeated with our DFT code's, which are used here."}, "notes": ["Charges from +3 to +1 were calculated, in a supercell of 50 atoms whose images lie 11.6 Å apart. There, at one mean-value k-point, away from Γ, VASP relaxed six defect structures with PBEsol, and then, with r²SCAN+rVV10, the best at each charge that the defect held. A relaxation stops, often at its first step in the second functional, once it is predicted to gain under 4 meV more in the first or 8 meV in the second, and that gain is counted. One that runs out of steps may have up to 50 meV left. The size correction (after Kumagai and Oba) uses a static permittivity of 13.7 to 15.5 by axis.", "A shallow level's depth isn't the hybrid's own, since the model takes its mass and permittivity from the study in r²SCAN.", "The remaining notes are on the crystal's structure and ground state.", "Without spin–orbit coupling, a narrow gap in r²SCAN+rVV10 of a compound of Sb, Te, Hg or Tl can be too wide as well as too narrow.", "With spin–orbit coupling a gap in r²SCAN+rVV10 is usually too narrow, so it needn't be nearer the real one than the gap without."], "caution": "Some of these results are doubtful; see the notes after them.", "structure": {"cell": {"a": 4.773, "c": 8.145}, "sites": [["Ba", "1a", 0, 0, 0], ["Mg", "2d", "1/3", "2/3", 0.3764], ["Sb", "2d", "1/3", "2/3", 0.7316]], "relaxed_in": "r²SCAN+rVV10", "starting_structure": "a measured one from the Crystallography Open Database"}, "values": {"host_band_gap_eV": 1.46, "stable_charges": [2, 1, 0], "further_charges_may_be_stable": true, "transition_levels": [{"charges": "+2/+1", "above_valence_band_eV": 0.26, "below_conduction_band_eV": 1.2}, {"charges": "+1/0", "above_valence_band_eV": 1.44, "below_conduction_band_eV": 0.02, "kind": "shallow donor"}]}, "ground_state": {"method": "r²SCAN+rVV10", "program": "our DFT code", "energy_above_hull_meV_per_atom": 0, "magnetic_order": "none"}, "notes_on_the_results": {"notes": ["VASP then ran DD-RSH-CAM on three of the defect's structures and on the perfect cell, with the atoms held. Those are the states that were stable in r²SCAN or might become so, and the hybrid hasn't tested any other charge. The valence-band top is the perfect cell's highest level, moved by r²SCAN's step from its k-point to the true top, and the gap of 1.5 eV is DD-RSH-CAM's by our DFT code. These values leave out spin–orbit coupling, which narrows the ground state's gap by 0.21 eV. DD-RSH-CAM's share of exact exchange falls from 100% at short range to 11% at long range, which is the inverse of the crystal's electronic permittivity, and is half way between at 0.4 Å. Our DFT code then ran each of VASP's DD-RSH-CAM supercells again, with its own PAW files, starting from VASP's spins, and sought no other spin. The hybrid's energies and forces, the potentials for its size corrections and the perfect cell's levels are all our DFT code's. VASP's runs give only the shapes and heights of the defect's orbitals, which decide whether a state counts, and the atoms' shares of the spin.", "As the Fermi level rises through the gap, the defect's charge goes from +2 to +1, then 0. (+2/+1) lies 0.26 eV above the valence-band top and 1.20 eV below the conduction-band bottom. (+1/0) is shallow: no supercell had that charge, and a hydrogen-like model with a calculated band mass of 0.34 free-electron masses binds it by roughly 0.023 eV. No negative state was found to be stable in the gap.", "Counting from the valence-band top, the study from r²SCAN+rVV10's energies, in HSE06's gap of 1.4 eV, has (+2/+1) at 0.18 eV; (+1/0) shallow, about 0.023 eV from the conduction-band bottom by a hydrogen-like model. That puts (+2/+1) 1.18 eV below HSE06's conduction-band bottom.", "At a charge of +2, with one unpaired electron, its 4 nearest Mg (at first 2.89 Å away) move by up to 0.3 Å outwards, and its 3 nearest Ba (at first 3.52 Å away) move about 0.05 Å outwards. At a charge of +1, its 4 nearest Mg (at first 2.89 Å away) move about 0.05 Å inwards, and its 3 nearest Ba (at first 3.52 Å away) move about 0.05 Å outwards.", "No run was made at a charge of 0, so a deeper state there isn't ruled out. No run was made at a negative charge, since the search stops where PBEsol shows no level of the defect's own for more electrons, so such a state isn't ruled out. That near the valence-band top, and at so high a charge, (+2/+1) may not lie in the gap at all, given the error of the correction for the cell's size. No search was made for a distortion that traps its electron on the host's atoms, and one so light is taken to stay free.", "The remaining notes are on the crystal's structure and ground state.", "Learned potentials relaxed some other structures of this formula and put them higher, and DFT didn't calculate them, so one may still be lower."]}, "run_times": {"this_property": ["Our DFT code, r²SCAN DFPT permittivity and Born charges with their ground state (5 atoms, 144 k-points, 726-point k-mesh for the density and further k-points of its own for the field's response): 1.8 min on 4 vCPUs (AMD EPYC).", "Our DFT code, RPA@r²SCAN dielectric matrix at one q-point with its ground state (5 atoms, 4 k-points, 670 empty bands, 150 eV screening cutoff): 7 s on 16 vCPUs (AMD EPYC).", "Our DFT code, DD-RSH-CAM single point (5 atoms, 144 k-points): 36 s on 16 vCPUs (AMD EPYC).", "Our DFT code, DD-RSH-CAM's screened stand-in single point with band energies (5 atoms, 144 k-points, bands at 2 k-points): 62 s on 16 vCPUs (AMD EPYC).", "Our DFT code, r²SCAN single point, 2 runs (5 atoms): 6 s (75 k-points) and 9 s (288 k-points) on 4 vCPUs.", "Our DFT code, r²SCAN single point with band energies, 3 runs (5 atoms, 75 k-points): from 7 s (bands at 18 k-points) to 12 s (bands at 68 k-points) on 4 vCPUs (AMD EPYC), summing to 30 s.", "Our DFT code, HSE06 single point with band energies (5 atoms, 144 k-points, bands at 2 k-points): 50 s on 16 vCPUs (AMD EPYC).", "Our DFT code, r²SCAN single point with band energies (5 atoms, 144 k-points, bands at 4 k-points): 7 s on 4 vCPUs (AMD EPYC).", "Our DFT code, r²SCAN DFPT Γ-point phonons, permittivity and Born charges with their ground state (5 atoms, 144 k-points, 405-point k-mesh for the density and further k-points of its own for the field's response): 33 s on 16 vCPUs (AMD EPYC).", "pydefect, finite-size charge corrections, 15 runs: 2 to 3 s each on 4 vCPUs, summing to 33 s.", "Our DFT code, DD-RSH-CAM single point of a supercell, 4 runs (1 k-point): from 93 s to 3.7 min (both of those: 49 atoms) on 4 vCPUs (Intel Xeon), summing to 12 min.", "Its runs, timed or not, include those on the perfect crystal, and the semilocal search for the defect's structures."]}}